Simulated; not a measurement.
{"formula": "Sr2PtGe3", "space_group": "Fmmm", "property": "relaxed structure and formation energy", "method": {"name": "r²SCAN", "program": "dft", "known_error": "On alloys and other crystals with few anions or none in our tests, it missed measured formation enthalpies by 0.05 eV per atom and volumes by 1.5% on average. Its competing phases and elements may have used any of our builds. Put on one zero, their energies agreed within 0.13 meV per atom in nine of ten, but about one magnetic run in fifty ended in another state."}, "notes": ["A learned potential took the relaxation's first steps, and DFT finished it. No distortion of lower symmetry was looked for, except any that an order of spins or orbitals brings, so the crystal may be unstable against one.", "The values with spin–orbit coupling rest on a further run, with no atom moved. All the others leave it out.", "The hull is built from a list of measured and predicted phases of these elements, in the same method. Most of those were relaxed by a learned potential and then loosely by DFT, which in a few left the potential's cell as it was.", "In our tests the cohesive energies of 22 transition metals missed by 0.4 eV per atom on average, and a compound carries its elements' errors in proportion.", "The states at the Fermi level are averaged over about 0.1 eV.", "A label such as Sr1 counts that element's sites, in the structure's order.", "The formation energy is relative to fcc Sr (ferromagnetic in r²SCAN, unlike the real metal; the moments lower that metal by about 8 meV per Sr atom), fcc Pt and diamond Ge.", "Our list of phases has no other structure of this formula, so none was compared."], "structure": {"cell": {"a": 8.559, "b": 9.272, "c": 14.833}, "sites": [["Sr", "8f", 0.25, 0.25, 0.25], ["Sr", "8h", 0, 0.2458, 0], ["Pt", "8i", 0, 0, 0.167], ["Ge", "8i", 0, 0, 0.3313], ["Ge", "16n", 0.2474, 0, 0.0846]], "relaxed_in": "r²SCAN", "before_relaxation": {"source": "a calculated one from the Alexandria database", "space_group": "Fmmm", "cell": {"a": 8.629, "b": 9.312, "c": 14.966}, "sites": [["Sr", "8f", 0.25, 0.25, 0.25], ["Sr", "8h", 0, 0.2465, 0], ["Pt", "8i", 0, 0, 0.1671], ["Ge", "8i", 0, 0, 0.3312], ["Ge", "16n", 0.247, 0, 0.0844]]}}, "values": {"formation_energy_eV_per_atom": -0.827, "energy_above_hull_meV_per_atom": 0, "cohesive_energy_eV_per_atom": 4.31, "band_gap_eV": 0.0, "states_at_fermi_level_per_eV_per_atom": 0.33, "unenhanced_sommerfeld_coefficient_mJ_per_K2_per_mol_of_atoms": 0.78, "density_g_per_cm3": 6.64, "volume_Å3_per_atom": 24.52, "magnetic_order": "none", "formation_energy_with_spin_orbit_eV_per_atom": -0.817, "band_gap_with_spin_orbit_eV": 0.0, "states_at_fermi_level_with_spin_orbit_per_eV_per_atom": 0.34, "dimensions_of_bonding": 3, "is_polar": false, "nearest_neighbours_Å": {"Pt–Ge": 2.44, "Sr–Ge": 3.35}, "neighbours": {"Sr1": "8 Ge at 3.38 Å and 4 Pt at 3.39 Å", "Sr2": "10 Ge (4 at 3.35 and 6 at 3.44 Å) and 2 Pt at 3.37 Å", "Pt": "3 Ge (1 at 2.44 and 2 at 2.45 Å) and 6 Sr (2 at 3.37 and 4 at 3.39 Å)", "Ge1": "1 Pt at 2.44 Å, 2 Ge at 2.50 Å and 6 Sr (4 at 3.38 and 2 at 3.44 Å)", "Ge2": "1 Pt at 2.45 Å, 2 Ge at 2.50 and 2.51 Å and 6 Sr (2 at 3.35, 2 at 3.38 and 2 at 3.44 Å)"}, "lowest_mixture_of_other_formulas": [{"formula": "Sr3Pt2Ge4", "space_group": "C2/m", "share_of_atoms": 0.75, "formation_energy_eV_per_atom": -0.866, "structure_is_from": "Alexandria"}, {"formula": "SrGe2", "space_group": "P-3m1", "share_of_atoms": 0.25, "formation_energy_eV_per_atom": -0.572, "structure_is_from": "the Materials Project"}], "energy_above_that_mixture_meV_per_atom": -34}, "notes_on_the_results": {"notes": ["The relaxed crystal is itself among the listed phases, one from Alexandria.", "No moments survive from a start with parallel spins."]}, "run_times": {"relaxation_and_ground_state": ["The learned potential PET-MAD, first guess at the structure, which DFT may not use (12 atoms): 17 s on 4 vCPUs (AMD EPYC).", "r²SCAN single point, 4 runs (12 atoms): from 14 s (32 k-points, spin-polarised) to 31 s (288 k-points) on 4 vCPUs (AMD EPYC), summing to 83 s.", "r²SCAN relaxation, 2 runs (12 atoms): 13 s (147 k-points, 5 steps) and 20 s (288 k-points, 4 steps) on 16 vCPUs (AMD EPYC).", "r²SCAN single point with band energies (12 atoms, 189 k-points, bands at 137 k-points): 18 s on 16 vCPUs (AMD EPYC).", "r²SCAN single point with density of states (12 atoms, 75 k-points, 600-point k-mesh for the density of states): 14 s on 16 vCPUs (AMD EPYC).", "r²SCAN+SOC single point with density of states (12 atoms, 75 k-points, 600-point k-mesh for the density of states): 40 s on 16 vCPUs (AMD EPYC).", "Together these used 35 vCPU-minutes."]}}